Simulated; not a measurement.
{"formula": "Hf3NbFe4", "space_group": "P4/mmm", "property": "altermagnetism and spin splitting", "method": {"name": "r²SCAN", "program": "dft", "known_error": "Its classing of a given order agreed with a second analysis for all 137 antiferromagnets in our tests, so it is as sure as the calculated order and structure."}, "notes": ["In the calculated order, spins are parallel out to 2.96 Å, and opposed in half of the Fe1–Fe1 pairs at 3.11 Å and in half of the Fe2–Fe2 pairs at 3.11 Å. An element's sites are numbered as they come in the structure. The real crystal's pattern can be another.", "The values leave out spin–orbit coupling.", "The remaining notes are on the crystal's structure and ground state.", "r²SCAN puts the magnetic metals Cr, Fe and Co too low in energy beside many of their compounds, so one that has been made can seem unstable, most of all where that element is among its competing phases.", "r²SCAN can give a metal moments that are too large, or that the real one lacks, and can choose the wrong order."], "caution": "The crystal's structure or ground state is in some doubt; see the notes after the results.", "values": {"is_altermagnet": false, "largest_spin_moment_within_a_sphere_μB": 1.51}, "structure": {"cell": {"a": 3.11, "c": 12.601}, "sites": [["Hf", "1a", 0, 0, 0], ["Hf", "2g", 0, 0, 0.2505], ["Nb", "1b", 0, 0, 0.5], ["Fe", "2h", 0.5, 0.5, 0.1265], ["Fe", "2h", 0.5, 0.5, 0.3825]], "relaxed_in": "r²SCAN", "starting_structure": "a calculated one from the Alexandria database"}, "ground_state": {"method": "r²SCAN", "program": "dft", "energy_above_hull_meV_per_atom": 107, "magnetic_order": "antiferromagnetic"}, "notes_on_the_results": {"notes": ["It isn't an altermagnet, since a translation takes one spin's atoms to the other's, which makes the two spins' bands the same at every k-point. None of the orders that were searched is one.", "The remaining notes are on the crystal's structure and ground state.", "In its magnetic order, a distortion strains the crystal by up to 0.9%, which is averaged out in the structure that is given."]}}